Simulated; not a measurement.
{"step": "NiCp2* + H* → Ni(Cp)* + CpH*", "abbreviations": {"CpH": "cyclopentadiene, C5H6", "Cp": "cyclopentadienyl, C5H5"}, "face": "NiSi(010)", "about": "Part of a network of reactions for the thermal atomic layer deposition of NiSi on itself. The slab was cut from the crystal at rev-vdW-DF2's lattice (a = 5.156, b = 3.364, c = 5.600 Å), and is 6.7 Å thick, with its lowest 40% of atoms held and Ni and Si outermost. In rev-vdW-DF2 its surface energy is 16% above that of the lowest face that was tried, (111), at chemical potentials midway between those of the film's equilibria with its two neighbouring solids. In rev-vdW-DF2's tests of this slab with Cl, CO and an adatom, a finer k-mesh than the energies' moved an energy of adsorption by up to 0.01 eV (0.9%), a wider cell (where the site was the same) by 0.05 eV (3.9%), and more held layers by 0.03 eV (2.3%), where the percentages are of those energies' mean size. Large adsorbates in the wide cell also shift the top atoms sideways, by up to 0.5 Å, which those tests don't cover. ", "method": "Plane-wave PAW DFT in our DFT code. rev-vdW-DF2 made the structures and vibrations, from starts that learned potentials proposed, and r²SCAN+rVV10, optB88-vdW and RPBE are single points on those structures. optB88-vdW is close kin to rev-vdW-DF2, so their agreement shows little, and RPBE has no dispersion, so it binds large fragments too weakly. A star marks what is adsorbed. Each fragment is alone in its cell on a clean face, where a film that grows is crowded and rough. Energies are electronic, with no zero-point energy unless they say so. The slab is Ni60Si60, with its lowest 48 atoms held, in a cell of 1.73 nm² by 27.5 Å, with a dipole correction. Its k-mesh is 2×2 shifted for structures and 3×3 shifted for energies, which are extrapolated from a Gaussian smearing of 0.2 eV. Each energy had a search for lower electronic states. rev-vdW-DF2's also tested for a magnet, and the other methods have spin only where it found one. Wavenumbers are with the slab held still, so by the reduced mass the stretch of a bond to one of its atoms is too low, by up to about half where that atom is much the lighter. Reactants and products are each at their lowest found, and apart, from runs that aren't among those timed here. For a metal complex that any cycle doses, a whole silane, H2, O2, O3 and N2O, that is only among the forms in which it lands from the gas. Atoms count as bonded within 1.22 times the sum of their covalent radii plus 0.1 Å, and hollows of different stacking aren't told apart.", "search": "The learned potential PET-MAD began 64 scans, and refined the lowest. Another learned potential climbed from 32 copies of the lowest tops. DFT tried 2 of the lowest paths, and a lower one may exist. Moves between sites and conformers are taken to be faster than the step. One calculator jumped between all these structures, which is the likely cause of any warning on its trajectory's energy.", "known_errors": ["Against 15 barriers of small molecules on Ru, Rh, Ir and NiAl, derived from measurements (three are those of functionals that match molecular beams, one of them RPBE), the mean absolute error was 0.41 eV (46% of the mean size) in rev-vdW-DF2, 0.50 (55%) in r²SCAN+rVV10, 0.35 (39%) in optB88-vdW and 0.16 (18%) in RPBE. On average rev-vdW-DF2 put the 7 from the gas 0.56 eV (77%) too low, the 5 splittings on the surface 0.29 eV (31%) too low and the 3 recombinations 0.28 eV (22%) too high. In rev-vdW-DF2, 29 differences between them of over 0.2 eV (0.87 on average) were 58% off, and 86% had the right sign. So rev-vdW-DF2 missed our pass mark (0.2 eV and 25%, with differences under 50% off and 85% right in sign). RPBE met it. Trends between faces are barely tested. No measured case had a halogen, a precursor or a large ligand, or was on Mo or a silicide.", "In all 26 whole reactions that were checked against tabulated enthalpies (of metal halides, carbonyls and RuO₄), all four methods put the way from the gaseous precursor to the film too far uphill, by a mean 1.6 to 1.9 eV a molecule (47% to 57% of the mean size). Their spread doesn't show this error, and how it's shared among the steps is unknown.", "A random 162 steps were searched again on PET-MAD alone, about three times as hard and from another seed. In rev-vdW-DF2 its top was over 0.1 eV lower (about 14% of a typical barrier) in 24, and that much higher in 11. Only 10 of the lower ones were converged saddles that lead to the products, and those were at most 0.5 eV lower.", "As a test of the program alone, VASP made r²SCAN+rVV10 single points on the same structures for 1099 steps of smaller fragments without spin. Its barriers differed from our DFT code's by a mean 0.004 eV (0.6% of their mean size), and by at most 0.03."], "outcome": "On the lowest proposed path DFT couldn't converge this step's saddle, so the barrier is only an estimate, which may be too high or too low. The top is no stationary point: DFT relaxed it with its reacting coordinates held where PET-MAD's path was highest, and with springs on any other bond within the adsorbate that was about to part. Its distances from the slab were held too, as a first relaxation slid away from that point or was otherwise unsound. ", "reaction_energy_eV": {"rev-vdW-DF2": -2.67, "r²SCAN+rVV10": -2.89, "optB88-vdW": -2.47, "RPBE": -1.7, "range": "1.19 eV, 49% of their mean size (0.42 eV without RPBE)", "signs": "agree"}, "in_rev-vdW-DF2": {"apart": {"NiCp2*": "C to 1 Si (×2)", "H*": "H to 1 Si", "Ni(Cp)*": "Ni to 3 Ni and 3 Si; C to 1 Ni (×2); C to 1 Si", "CpH*": "C to 1 Si (×2); C to 1 Ni (×2)"}, "at_the_top": {"bonds_to_the_slab_Å": {"C16–Si(s)": [1.93], "C18–Si(s)": [1.94], "H22–Ni(s)": [1.63, 1.65]}, "own_bonds_Å": {"Ni1–C2": 2.12, "Ni1–C4": 2.13, "C2–C4": 1.43, "Ni1–C6": 2.15, "C4–C6": 1.43, "Ni1–C8": 2.14, "C6–C8": 1.43, "Ni1–C10": 2.12, "C2–C10": 1.43, "C8–C10": 1.43, "Ni1–C14": 1.94, "C12–C14": 1.45, "C14–H15": 1.15, "C14–C16": 1.53, "C16–C18": 1.55, "C12–C20": 1.38, "C18–C20": 1.51}, "bader_charge_e": -1.33, "bader_charges_e": {"Ni1": 0.58, "C2": -0.12, "C4": -0.12, "C6": -0.11, "C8": -0.1, "C10": -0.11, "C12": -0.05, "C14": -0.22, "C16": -0.59, "C18": -0.57, "C20": -0.11}, "work_function_eV": {"clean": 5.02, "with_it": 4.32}, "d_band_centre_of_the_bonded_atoms_when_clean_eV": -1.77, "moment_of_the_cell_μB": 1.7, "largest_move_of_a_slab_atom_Å": 0.67, "wavenumbers_cm-1": "50i 39 54 60 70 94 128 204 214 223 259 260 316 366 399 475 534 555 564 622 694 740 765 773 778 782 790 807 809 851 862 867 878 915 983 989 994 999 1013 1031 1033 1060 1081 1105 1149 1183 1197 1214 1217 1242 1311 1314 1317 1400 1405 1445 2330 2937 2959 3088 3093 3121 3124 3134 3142 3152", "structure_Å": "Ni1 0.00 0.00 3.57; C2 0.01 -1.17 5.33; H3 -0.56 -0.93 6.22; C4 -0.43 -1.98 4.24; H5 -1.40 -2.46 4.14; C6 0.62 -2.03 3.27; H7 0.59 -2.56 2.32; C8 1.72 -1.26 3.77; H9 2.66 -1.10 3.25; C10 1.34 -0.73 5.04; H11 1.95 -0.09 5.68; C12 -0.47 2.72 2.49; H13 -1.50 2.83 2.85; C14 0.16 1.43 2.26; H15 -0.48 0.70 1.65; C16 1.57 1.73 1.73; H17 2.34 1.26 2.37; C18 1.74 3.26 1.79; H19 2.62 3.57 2.37; C20 0.42 3.76 2.34; H21 0.29 4.76 2.74; H22 -0.45 5.70 0.86; Si(s) 1.83 0.81 0.06; Si(s) 1.71 4.07 0.02; Ni(s) -0.69 4.20 0.29; Ni(s) 0.72 6.30 -0.13"}}, "notes": ["NiCp2* is taken as it lands from the gas, with no full bond from its Ni to the slab. A form with one may be much lower, and may be the one in which it lands on another face.", "Whatever has over nine atoms other than H is in a wider cell than the rest. Each energy is taken against its own cell's clean slab."], "run_times": ["a search for a fragment's poses with the learned potential PET-MAD (141 atoms): 1,232 s on 16 vCPUs (AMD EPYC).", "a search for a step's saddles with the learned potential PET-MAD (142 atoms): 5,212 s on 16 vCPUs (Intel Xeon).", "rev-vdW-DF2 search for a saddle and its ends in our DFT code, with the learned potential PET-MAD choosing the steps (142 atoms): 19,868 s on 16 vCPUs (Intel Xeon).", "rev-vdW-DF2 relaxation of a slab in our DFT code (120 atoms): 128 s on 16 vCPUs (Intel Xeon).", "rev-vdW-DF2 single point on a slab in our DFT code, with a search for lower electronic states, 2 runs (120 atoms): 47 to 2,034 s each on 16 vCPUs (AMD EPYC, Intel Xeon).", "r²SCAN+rVV10 single point on a slab in our DFT code, with a search for lower electronic states (120 atoms): 1,125 s on 16 vCPUs (Intel Xeon).", "optB88-vdW single point on a slab in our DFT code, with a search for lower electronic states (120 atoms): 124 s on 16 vCPUs (AMD EPYC).", "RPBE single point on a slab in our DFT code, with a search for lower electronic states (120 atoms): 61 s on 16 vCPUs (AMD EPYC).", "searches for saddles and their ends with a learned potential, and not DFT (142 atoms): 42 s on one shared H100.", "rev-vdW-DF2 relaxation of a held top in our DFT code, with the learned potential PET-MAD choosing the steps (142 atoms): 519 s on 16 vCPUs (Intel Xeon).", "rev-vdW-DF2 single point on a slab in our DFT code, with a search for lower electronic states (142 atoms): 422 s on 32 vCPUs (Intel Xeon).", "r²SCAN+rVV10 single point on a slab in our DFT code, with a search for lower electronic states (142 atoms): 1,498 s on 32 vCPUs (Intel Xeon).", "optB88-vdW single point on a slab in our DFT code, with a search for lower electronic states (142 atoms): 405 s on 32 vCPUs (Intel Xeon).", "RPBE single point on a slab in our DFT code, with a search for lower electronic states (142 atoms): 242 s on 32 vCPUs (AMD EPYC).", "rev-vdW-DF2 force constants of an adsorbate by finite differences in our DFT code, 4 runs (142 atoms): 1,805 to 3,346 s each on 16 vCPUs (AMD EPYC, Intel Xeon)."]}